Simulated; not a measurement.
{"formula": "CuCdCl4·4H2O", "space_group": "P-1", "property": "dielectric response", "method": {"name": "r²SCAN+rVV10 finite displacements for the vibrations and the Born charges, by forces and Berry phases, and HSE06 perturbation theory for the electronic permittivity, at 0 K, in its magnetic order", "program": "dft", "known_error": "In our tests of this method on magnetic insulators in which HSE06 gave a value, most of them with a U, the electronic permittivity was typically 5% from the measured one (12 crystals, whose mean errors reached 10%), and the static one typically 7% (15, many measured at room temperature, whose mean errors reached 21%), but no tested crystal was molecular or hydrogen-bonded or was made of layers or chains."}, "notes": ["Perturbation theory here doesn't take r²SCAN with spin, so the electronic permittivity is HSE06's, on the same structure.", "Harmonic stretches of bonds to H lie several per cent above the real ones.", "Any group that turns in the real crystal, and would add to the static permittivity, is held here in one orientation.", "The indices and the reflectance, at normal incidence, hold well below the gap and above the vibrations, and the polarisability is by Clausius and Mossotti's relation. A single permittivity is a mean over directions, and the single index and the reflectance follow from the mean electronic permittivity. The principal indices are listed lowest first, and the birefringence is their spread.", "Tensors have x along a and y in the plane of a and b, and a Born tensor is that of the atom at its site's listed position, with a row for each direction of the field. An element's sites are numbered in the structure's order.", "The listed frequencies are harmonic, at Γ and transverse, with each degenerate set given once. Stability away from Γ wasn't calculated.", "The remaining notes are on the crystal's structure and ground state.", "Without a U, the gap in r²SCAN+rVV10 of a compound with moments on an open d shell can be several times too narrow.", "r²SCAN+rVV10 can choose the wrong magnetic order, or give one to a crystal that really has none."], "caution": "Some of these results are doubtful; see the notes after them.", "values": {"static_permittivity": 6.21, "electronic_permittivity": 2.93, "ionic_permittivity": 3.29, "refractive_index": 1.71, "principal_refractive_indices": [1.649, 1.682, 1.798], "birefringence": 0.149, "reflectance_below_the_gap": 0.069, "electronic_polarisability_Å3_per_formula_unit": 20.6, "static_permittivity_tensor": [[6.23, -0.58, 0.28], [-0.58, 4.96, -0.15], [0.28, -0.15, 7.46]], "electronic_permittivity_tensor": [[2.97, 0.03, -0.19], [0.03, 2.72, -0.02], [-0.19, -0.02, 3.09]], "born_charges_e": [{"site": "Cu", "mean": 1.78, "tensor": [[1.97, -0.03, -0.08], [-0.02, 1.7, 0.05], [-0.38, -0.08, 1.69]]}, {"site": "Cd", "mean": 2.45, "tensor": [[2.65, -0.01, -0.2], [0.01, 1.98, -0.08], [0.03, 0.18, 2.71]]}, {"site": "O1", "mean": -1.12, "tensor": [[-0.8, 0.1, 0], [0.23, -1.38, -0.01], [0.14, -0.05, -1.19]]}, {"site": "O2", "mean": -1.2, "tensor": [[-0.89, 0.08, 0.09], [0.07, -1.38, 0.01], [0.07, 0.01, -1.33]]}, {"site": "H1", "mean": 0.56, "tensor": [[0.52, 0.15, -0.09], [0.2, 0.55, -0.14], [-0.13, -0.14, 0.6]]}, {"site": "H2", "mean": 0.7, "tensor": [[0.36, -0.01, 0.11], [-0.05, 0.76, -0.66], [0.05, -0.45, 0.98]]}, {"site": "H3", "mean": 0.68, "tensor": [[0.67, -0.24, -0.29], [-0.43, 0.64, 0.4], [-0.34, 0.31, 0.72]]}, {"site": "H4", "mean": 0.59, "tensor": [[0.34, 0.03, 0.01], [0.06, 0.68, 0.35], [0.1, 0.22, 0.75]]}, {"site": "Cl1", "mean": -1.23, "tensor": [[-1.39, -0.04, 0.15], [-0.04, -1.22, 0.03], [0.11, 0, -1.09]]}, {"site": "Cl2", "mean": -1.08, "tensor": [[-1.11, -0.04, 0.16], [-0.04, -0.49, 0.02], [0.17, 0.04, -1.65]]}], "infrared_active_frequencies_cm-1": [51, 70, 97, 107, 133, 140, 164, 167, 183, 200, 210, 253, 274, 338, 373, 516, 531, 639, 732, 949, 1002, 1597, 1637, 3178, 3286, 3562, 3658], "permittivity_that_each_adds": [0.05, 0.0, 0.3, 0.84, 0.26, 0.21, 0.34, 0.09, 0.09, 0.19, 0.24, 0.15, 0.14, 0.01, 0.04, 0.01, 0.01, 0.13, 0.01, 0.06, 0.0, 0.02, 0.02, 0.03, 0.03, 0.01, 0.01], "other_optical_frequencies_cm-1": [85, 103, 127, 134, 151, 155, 184, 203, 256, 273, 287, 341, 451, 541, 588, 723, 949, 1018, 1594, 1699, 3152, 3283, 3554, 3649], "highest_polar_longitudinal_frequency_cm-1": 3674}, "structure": {"cell": {"a": 3.864, "b": 6.946, "c": 8.583, "alpha": 87.95, "beta": 83.01, "gamma": 74.74}, "sites": [["Cu", "1a", 0, 0, 0], ["Cd", "1f", 0.5, 0, 0.5], ["O", "2i", 0.1288, 0.7186, 0.9551], ["O", "2i", 0.2679, 0.494, 0.2092], ["H", "2i", 0.1098, 0.4097, 0.2459], ["H", "2i", 0.1531, 0.6399, 0.0541], ["H", "2i", 0.3542, 0.6634, 0.8853], ["H", "2i", 0.278, 0.5694, 0.3016], ["Cl", "2i", 0.1277, 0.737, 0.53], ["Cl", "2i", 0.4345, 0.0595, 0.8063]], "relaxed_in": "r²SCAN+rVV10", "starting_structure": "a measured one from the Crystallography Open Database"}, "ground_state": {"method": "r²SCAN+rVV10", "program": "dft", "energy_above_hull_meV_per_atom": 0, "magnetic_order": "antiferromagnetic", "kind_of_order_is_decided_in_this_method": false}, "notes_on_the_results": {"notes": ["Light that passes straight through the layers has indices of 1.682 and 1.797, which differ by 0.116.", "For a field straight across the layers the static permittivity is 4.96. Of the 3.29 that the ions add to the mean permittivity, 0.84 comes from the vibration at 107 cm⁻¹ (kinetic energy 46% Cl, 32% Cu and 14% Cd), 0.34 from that at 164 cm⁻¹ (39% Cl, 26% Cd, 22% O and 11% H) and 0.30 from that at 97 cm⁻¹ (43% Cd, 22% Cl, 18% O and 15% Cu). The polar vibrations' mean frequency, weighted by what each adds and taken over inverse squares, is 140 cm⁻¹. That leaves out those under 97 cm⁻¹, which together add only 0.05.", "The lowest optical vibration's kinetic energy is 39% Cd, 29% Cu, 20% Cl and 11% O, and the highest one's 94% H.", "Where the gap without exact exchange is narrow or closed, as it is here, HSE06's electronic permittivity can be far off.", "The structure's symmetry forbids piezoelectricity.", "For comparison, the crystal was relaxed again and calculated wholly in PBEsol, with a U of 7 eV on Cu, without dispersion forces. Its volume there is 1.1% larger. Its gap on the k-mesh is then 1.42 eV. That gives a mean electronic permittivity of 3.41 and a static one of 7.41, with the lowest vibration at 44 cm⁻¹. That relaxation, and any run in PBEsol with phonons or Berry phases, count in this record's times, but not in its values.", "The remaining notes are on the crystal's structure and ground state.", "The magnetic order is undecided, since the lowest states are too close to rank with confidence.", "The gap depends on the order: in r²SCAN+rVV10 and on the same k-points, another state, with a net moment of 1.0 μB per formula unit, has a gap that is 0.07 eV narrower."]}, "run_times": {"this_property": ["r²SCAN+rVV10 finite-difference Γ-point phonons with their ground state (36 atoms, 64 k-points, spin-polarised): 20 min on 16 vCPUs (AMD EPYC).", "r²SCAN+rVV10 single point with Berry-phase polarisation, 55 runs (36 atoms, 160 k-points, spin-polarised): 27 s to 4.8 min each on 16 vCPUs, summing to 75 min.", "HSE06 single point (36 atoms, 20 k-points, spin-polarised): 46 s on 16 vCPUs (AMD EPYC).", "HSE06 DFPT permittivity and Born charges with their ground state (36 atoms, 20 k-points, further k-points of its own for the field's response, spin-polarised): 13 min on 32 vCPUs (AMD EPYC).", "PBEsol+U single point, 2 runs (36 atoms, 24 k-points, spin-polarised): 10 s each on 16 vCPUs (AMD EPYC).", "PBEsol+U search for the lowest filling of the orbitals (36 atoms, 8 k-points, spin-polarised, light settings): 31 s on 4 vCPUs (AMD EPYC).", "PBEsol+U relaxation, 2 runs (36 atoms, spin-polarised): 36 s (24 k-points, 12 steps) and 38 s (108 k-points, 2 steps) on 16 vCPUs (AMD EPYC).", "PBEsol+U single point with band energies, 2 runs (36 atoms, 108 k-points, spin-polarised): 43 s (bands at 82 k-points) and 53 s (bands at 111 k-points) on 16 vCPUs (AMD EPYC).", "PBEsol+U DFPT Γ-point phonons, permittivity and Born charges with their ground state (36 atoms, 64 k-points, further k-points of its own for the field's response, spin-polarised): 4.0 min on 16 vCPUs (AMD EPYC).", "Together these used 34 vCPU-hours."]}}